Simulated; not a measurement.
{"formula": "AgSbS3", "space_group": "R-3", "property": "one free layer's structure and bands, and the energy to peel it off the crystal", "method": {"name": "r²SCAN+rVV10, with HSE06 for the gap that is marked so", "program": "dft", "known_error": "In our tests its exfoliation energies lay within the wide scatter of measurements for three crystals and 35% under the one measurement for a fourth, the gaps of 11 monolayers were on average a fifth narrower than tunnelling spectra give on a substrate (which itself narrows them), and the ionisation energies of three dichalcogenides were within 0.15 eV of the usual values on a substrate, so that with the narrow gaps their affinities came out 0.4 to 0.6 eV too large, while wide-gap BN's ionisation energy was 1.5 eV too small. Those tests were all without HSE06."}, "notes": ["The layer's other figures leave out spin–orbit coupling.", "The layer was relaxed with about 14 Å of vacuum between its images, keeping its symmetry, and wasn't tested for distortions or unstable vibrations. Its cell is converged to about 0.3% by its stress, with any steps made between relaxations in fixed cells.", "The space group and the ground state are the bulk crystal's, as are the sizes of the errors in the later notes, though their warnings about the method hold for the layer too.", "The remaining notes are on the crystal's structure and ground state.", "r²SCAN+rVV10 puts Cu's and Ag's filled d levels too high, so such a compound's gap is typically 0.6 to 1.1 eV too narrow, and can close."], "caution": "Some of these results are doubtful; see the notes after them.", "values": {"exfoliation_energy_meV_per_Å2": 22.9, "exfoliation_energy_meV_per_atom": 83, "layer_band_gap_eV": 0.94, "layer_gap_is_direct": true, "layer_valence_top_at": "Γ", "layer_conduction_bottom_at": "Γ", "layer_band_gap_hse06_eV": 1.51, "layer_band_gap_with_spin_orbit_eV": 0.91, "layer_ionisation_energy_eV": 6.17, "layer_electron_affinity_eV": 5.24, "layer_magnetic_order": "none", "layer_thickness_between_outermost_nuclei_Å": 3.03, "layer_strain_when_freed_percent": -0.2, "layer_spacing_in_the_crystal_Å": 6.02, "shortest_contact_between_layers_Å": 3.6}, "structure": {"free_layer": {"layer_group_in_its_standard_setting": "p-31m", "cell": {"a": 6.461, "b": 6.461, "gamma": 120.0}, "columns": ["element", "x", "y", "height_Å"], "atoms": [["Ag", 0.0, 0.0, -1.45], ["Ag", 0.0, 0.0, 1.45], ["Sb", 0.3333, 0.6667, 0.0], ["Sb", 0.6667, 0.3333, 0.0], ["S", 0.0, 0.3762, -1.514], ["S", 0.3762, 0.0, -1.514], ["S", 0.6238, 0.6238, -1.514], ["S", 0.0, 0.6238, 1.514], ["S", 0.3762, 0.3762, 1.514], ["S", 0.6238, 0.0, 1.514]], "relaxed_in": "r²SCAN+rVV10"}, "bulk_crystal": {"cell": {"a": 6.477, "c": 18.053}, "sites": [["Ag", "6c", 0, 0, 0.0841], ["Sb", "6c", 0, 0, 0.3351], ["S", "18f", 0.0049, 0.3783, 0.9164]], "relaxed_in": "r²SCAN+rVV10", "starting_structure": "a calculated one from the Alexandria database"}}, "ground_state": {"method": "r²SCAN+rVV10", "program": "dft", "energy_above_hull_meV_per_atom": 37, "magnetic_order": "none"}, "notes_on_the_results": {"notes": ["Where the edges lie is less sure than the gap, since other valleys may come close.", "In HSE06, by the DFT code, at the same positions and without spin–orbit coupling, the layer's gap is 1.51 eV, direct or nearly so. The crystal's gap in HSE06 is 0.98 eV.", "In the DFT code's r²SCAN+rVV10, the layer's gap is 0.91 eV with spin–orbit coupling and 0.94 eV without.", "The shortest contact between the crystal's layers is Ag–S, which may be partly a chemical bond, unlike those in the van der Waals crystals of our tests."]}, "run_times": {"this_property": ["r²SCAN+rVV10 single point, 6 runs (10 atoms): from 12 s (25 k-points, cell with vacuum) to 25 s (150 k-points) on 4 vCPUs, summing to 1.9 min.", "r²SCAN+rVV10 single point (10 atoms, 150 k-points): 7 s on 16 vCPUs (AMD EPYC).", "r²SCAN+rVV10 relaxation in a fixed cell, 3 runs (10 atoms, 25 k-points, cell with vacuum): from 6 s to 8 s (both of those: 4 steps) on 16 vCPUs (AMD EPYC), summing to 22 s.", "r²SCAN+rVV10 single point with band energies, 2 runs (10 atoms, 25 k-points, bands at 46 k-points, cell with vacuum): 9 to 12 s each on 16 vCPUs (AMD EPYC).", "r²SCAN+rVV10 single point with band energies, 2 runs (10 atoms, 25 k-points, bands at 6 k-points, cell with vacuum): 13 to 14 s each on 4 vCPUs (Intel Xeon).", "HSE06 single point with band energies (10 atoms, 48 k-points, bands at 5 k-points): 38 s on 32 vCPUs (AMD EPYC).", "HSE06 single point with band energies (10 atoms, 81 k-points, bands at 3 k-points): 21 s on 16 vCPUs (AMD EPYC).", "HSE06 single point (10 atoms, 81 k-points): 51 s on 16 vCPUs (AMD EPYC).", "r²SCAN+rVV10+SOC single point with band energies (10 atoms, 32 k-points, bands at 9 k-points, cell with vacuum): 15 s on 16 vCPUs (AMD EPYC).", "Together these used 66 vCPU-minutes."]}}